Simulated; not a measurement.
{"material": "amorphous Cu₅₆Y₂₁Si₁₅Al₈", "nominal_atomic_percent": {"Al": 8.0, "Cu": 56.0, "Si": 15.0, "Y": 21.0}, "how_its_cells_were_made": "The learned potential PET-MAD-S 1.6 cooled 6 melts of about 100 atoms (starting temperature 1800 to 2100 K) at 20 to 23 K/ps, with its pressure corrected to DFT's, to 45% of their starting temperature, and then to 300 K in a few ps. VASP, in r²SCAN at one k-point, without spin, then relaxed each glass's atoms and volume at 0 K. So fast a quench leaves more disorder than a real glass has, and the composition may really crystallise or unmix.", "cells": 6, "density": {"method": "The volume that VASP's r²SCAN gave after the learned potential's quench.", "known_error": "Against 31 measured amorphous metals it was 3% high on average, and its root-mean-square error in a change was 9%.", "g_per_cm3": 6.23}, "resistivity": {"method": "Calculated by the Kubo–Greenwood formula, in r²SCAN without spin, by our plane-wave PAW DFT code, at 500 eV on a shifted 3×3×3 mesh. The formula's delta function is broadened to a half-width of 0.1 eV at 1/e of its height. The cells' conductivities are averaged over the axes and then over the cells. The structure is VASP's relaxed one, with no thermal motion, so the temperature enters only by the Fermi function. Spin–orbit coupling, localisation beyond the cell, and a real sample's impurities, voids and surfaces are left out.", "known_error": "It narrowly missed our bar on 93 measured amorphous metals with under 40% of Mn, Fe and Co. It was about 10% low on average, and the root-mean-square error of the logarithm was 26% (32% among films), against 53% for one constant. By a split made afterwards, the 71 that are based on transition metals give 21% against 28%, with 83% of clearly different pairs in the right order, where our bar is 85%. All ten that measure over 300 µΩ cm came out at 0.4 to 0.7 of that. Only one of the 93 held nitrogen, and none was a boride or phosphide of an early transition metal.", "numerical_tests": "In tests on other cells, a 4×4×4 mesh moved seven resistivities by −2 to +7%. In PBEsol, 200 atoms moved three glasses' by about 1%, and raised a better conductor's by 19%. Our own sum on VASP's matrix elements agreed within 3% in three cells, in r²SCAN and PBEsol.", "cautions": ["Some of these results are doubtful; see the notes after them."], "at_300_k_microohm_cm": 182.0, "its_standard_error_over_the_cells": 5.0, "by_cell_microohm_cm": {"1": 184.0, "2": 190.0, "3": 175.0, "4": 200.0, "5": 186.0, "6": 162.0}, "at_other_broadenings_microohm_cm": {"0.05 eV": 195.0, "0.2 eV": 178.0, "0.4 eV": 169.0}, "notes_on_the_results": {"cautions": ["In cells 2, 4 and 5, the program found no broadening at which the conductivity is level at 300 K.", "Among the checked alloys that were calculated at 100 to 200 µΩ cm, one constant did as well as this method (22%), so a small difference from another such alloy may not be real."]}}, "thermal_conductivity": {"method": "The electrons' part is from the same Kubo–Greenwood sums, in r²SCAN without spin, by our plane-wave PAW DFT code. The vibrations' part is by the harmonic theory of Allen and Feldman, in r²SCAN without spin, by our plane-wave PAW DFT code. That relaxed the atoms of cells 1 and 2 again, and found the force constants by perturbation theory, at 500 eV and Γ with the levels smeared by 0.2 eV. They were interpolated to 4×4×4 wavevectors, and the theory's delta function was given a standard deviation of 0.51 meV. The structure is frozen at every temperature. Anharmonicity and the long free paths of sound waves are left out.", "known_error": "It failed our check on 17 totals from laboratories, with a root-mean-square error of the logarithm of 44%, against 42% for a guess from one resistivity for all. Without one paper's three Fe–Sn films, whose values are indirect, those are 27 and 39%. By a split made afterwards, the seven non-magnetic ones, all bulk glasses of Zr or Pd, give 9 and 15%, but are too few to judge by. The electrons' part has the resistivity's error. In five non-magnetic glasses the vibrations' part was 0.4 to 0.8 of what the measured total leaves after the Wiedemann–Franz law. Only room temperature was compared.", "total_at_300_k_w_per_m_k": 4.56, "electrons_part_at_300_k_w_per_m_k": 4.06, "their_lorenz_number_v2_per_k2": 2.46e-08, "vibrations_part_at_300_k_w_per_m_k": 0.5, "total_by_temperature_w_per_m_k": {"100 K": 1.74, "150 K": 2.46, "200 K": 3.16, "250 K": 3.86, "300 K": 4.56, "400 K": 5.96, "500 K": 7.37, "600 K": 8.78}}, "thermopower": {"method": "The same Kubo–Greenwood sums, in r²SCAN without spin, by our plane-wave PAW DFT code.", "known_error": "It isn't converged in the mesh or the broadening, and halving or doubling that flipped its sign in about a third of 270 alloys. In three papers' nine glasses, eight of them based on Ca or Ga, its sign was right, and its root-mean-square error was 4 µV/K, against 6 for guessing zero. It didn't follow their changes with composition.", "at_300_k_microvolt_per_k": 2.1, "its_standard_error_over_the_cells": 2.0, "at_other_broadenings_microvolt_per_k": {"0.05 eV": 4.4, "0.2 eV": 2.0}}, "density_of_states": {"method": "Our sums over the same levels, in r²SCAN without spin, by our plane-wave PAW DFT code, each broadened by exp(−x²/s²) with s = 0.15 eV, and counting both spins.", "known_error": "It wasn't checked against measurements. A measured Sommerfeld coefficient is larger than the bare one, by the electrons' coupling to vibrations and spins.", "at_the_fermi_level_per_ev_and_atom": 0.4, "bare_sommerfeld_coefficient_mj_per_k2_and_mole_of_atoms": 0.94, "by_depth_below_the_fermi_level_per_ev_and_atom": {"0.5 eV": 0.43, "1 eV": 0.47, "1.5 eV": 0.51, "2 eV": 0.63, "2.5 eV": 1.67, "3 eV": 2.62, "3.5 eV": 2.69, "4 eV": 2.43, "4.5 eV": 1.36, "5 eV": 0.59, "5.5 eV": 0.36, "6 eV": 0.26, "6.5 eV": 0.18, "7 eV": 0.12, "7.5 eV": 0.09, "8 eV": 0.08}}, "thermodynamics": {"method": "Our harmonic sums over the modes of cells 1 and 2, in r²SCAN without spin, by our plane-wave PAW DFT code, at constant volume and with no part for electrons or spins.", "known_error": "They weren't checked against measurements. They leave out anharmonicity, expansion, the glass transition and the configurational entropy.", "heat_capacity_j_per_g_k": {"100 K": 0.258, "150 K": 0.324, "200 K": 0.356, "250 K": 0.374, "300 K": 0.385, "400 K": 0.396, "500 K": 0.401, "600 K": 0.404}, "vibrational_entropy_at_300_k_j_per_k_and_mole_of_atoms": 34.1, "zero_point_energy_mev_per_atom": 31.9}, "run_times": ["r²SCAN ground state and Kubo–Greenwood sums in our DFT code, 6 runs (99 to 101 atoms): 230 to 341 s each on 16 vCPUs (AMD EPYC).", "r²SCAN relaxation, perturbation theory and Allen–Feldman sums in our DFT code, 2 runs (99 to 101 atoms): 809 to 911 s each on 16 vCPUs (AMD EPYC)."]}